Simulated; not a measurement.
{"formula": "CuFeS2", "space_group": "I-42d", "property": "magnetic ordering temperature, exchange couplings and magnons", "method": {"name": "r²SCAN linear response, with a classical Monte Carlo", "program": "The DFT code and UppASD 6.0.2", "known_error": "On insulators it came within a fifth of the measured ordering temperature for 10 of 16 in our first test, but within a quarter for only 3 of 11 in a second, where it gave 0.5 to 5 times the measured one."}, "notes": ["The spins are turned slightly, with all the electrons free to relax, and the energy is mapped on E = −Σ J e·e over pairs of unit vectors, so a positive J favours parallel spins.", "The magnons are from linear spin-wave theory without anisotropy.", "The response is on a k-mesh of 245 points, with 92 empty bands and a smearing of 0.05 eV.", "The Curie–Weiss temperature is much rougher than an ordering temperature, and can have the wrong sign where couplings compete.", "A coupling's neighbours are the number of such pairs that an atom of its first site has, on average.", "With the same couplings, quantum spins S would have mean-field and Curie–Weiss temperatures (S + 1)/S times as large as these classical ones.", "For Cr, Mn, Fe and Ni, r²SCAN's couplings are about 1.1 to 1.7 times too strong (judging by Alaei et al., arXiv:2504.15764). Classical spins order too low, which partly hides that in the temperature.", "The remaining notes are on the crystal's structure and ground state.", "r²SCAN's large moments can open a gap in a chalcogenide or pnictide of Fe, Co or Ni that is really a metal, as FeSe is, though a real gap may also be over twice as wide.", "r²SCAN can choose the wrong magnetic order, or give one to a crystal that really has none."], "values": {"neel_temperature_K": 718, "mean_field_temperature_K": 1130, "curie_weiss_temperature_K": -1130, "model_keeps_the_order": true, "magnon_bandwidth_meV": 150, "fastest_magnon_speed_km_per_s": 60, "slowest_magnon_speed_km_per_s": 35, "mean_spins_with_what_they_induce_μB": {"Fe": 4.21}, "chief_couplings": [{"pair": "Fe–Fe", "distance_Å": 3.7, "neighbours": 4, "spins": "opposed", "J_meV": -70.7}, {"pair": "Fe–Fe", "distance_Å": 5.26, "neighbours": 4, "spins": "parallel", "J_meV": 1.8}, {"pair": "Fe–Fe", "distance_Å": 6.39, "neighbours": 8, "spins": "parallel", "J_meV": 1.2}, {"pair": "Fe–Fe", "distance_Å": 6.43, "neighbours": 8, "spins": "opposed", "J_meV": -1.1}, {"pair": "Fe–Fe", "distance_Å": 7.44, "neighbours": 4, "spins": "parallel", "J_meV": -4.1}]}, "measured": ["The measured magnetic order of its Fe atoms is antiferromagnetic, collinear (quoted by Brekke et al., arXiv:2208.08242, 2022).", "The measured Néel temperature of its Fe atoms is 823 K (quoted by Brekke et al., arXiv:2208.08242, 2022).", "A real order can be non-collinear, or repeat over a longer distance than any of the few arrangements that are calculated.", "Measured: Néel temperature 800 K (chalcopyrite, approximate).", "Measured: Néel temperature 815 K."], "structure": {"cell": {"a": 5.262, "c": 10.398}, "sites": [["Cu", "4a", 0, 0, 0], ["Fe", "4b", 0, 0, 0.5], ["S", "8d", 0.2548, 0.25, 0.125]], "relaxed_in": "r²SCAN", "starting_structure": "a measured one from the Crystallography Open Database"}, "ground_state": {"method": "r²SCAN", "program": "dft", "energy_above_hull_meV_per_atom": 0, "magnetic_order": "antiferromagnetic"}, "notes_on_the_results": {"notes": ["In this calculation it is an insulator.", "All of one atom's couplings add up to: Fe +293 meV. In such a sum each counts as positive where it favours this order. The model fades them out between 7 and 14 Å, and each sum is of the faded ones, though the chief couplings are given whole. In the model, parallel spins lie 293 meV per spin above this order, with the structure held.", "In the model this order is stable against every small turn, so no spiral, canting or other order lies lower."]}, "run_times": {"this_property": ["r²SCAN single point (8 atoms, 5×5×5 k-mesh, spin-polarised, light settings): 16 s on 4 vCPUs (AMD EPYC).", "r²SCAN single point with exchange couplings (8 atoms, 245 k-points, spin-polarised): 2.6 min on 16 vCPUs (AMD EPYC).", "UppASD, classical Heisenberg Monte Carlo temperature scan with the model's ground state and spin waves (2 spins and 150 couplings per cell, supercells of some thousands of spins): 22 s on 16 vCPUs (AMD EPYC).", "Together these used 49 vCPU-minutes."]}}